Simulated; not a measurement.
{"formula": "LaPd3As2", "space_group": "C2/m", "property": "orbital make-up of the electronic states", "method": {"name": "r²SCAN, with Löwdin's projections of the states", "program": "our DFT code", "known_error": "In our tests on 61 crystals, our DFT code and VASP agreed within 0.05 eV on a centre and 1 point on a share nine times in ten, but another choice of orbitals often changes a share by 10 to 60% of itself, and typically moves a centre by 0.1 eV, or by 0.3 for an early metal's d and 0.7 for a metal's p."}, "notes": ["Our DFT code projects the states on free atoms' orbitals, made orthogonal by Löwdin's method, and our own script averages over energy, so counts and shares are approximate.", "A shell's centre is the mean energy of the middle 80% of its filled states, over all its element's atoms, and its marks are the means around their 10% and 90% points. Its count includes its share of the bonds, so a formally empty shell has one too.", "Energies are from the Fermi level, and states are counted down to −12 eV, or −17 for La 5d, As 4s and As 4p. A shell may have gaps between its marks, so its centre is a mean and needn't be a level. Weight in a distant band can pull a mark far out, and the centre too.", "Densities of states are of both spins, and are converged to about 5%, except beside narrow peaks and in dips. Those at the Fermi level are averaged over about 0.1 eV, so beside a steep edge they take in its tail.", "The rest of the states lies in shells that aren't named, such as most elements' outer s, or in no orbital, as between the atoms. Most metals' empty p shells aren't projected on, so their neighbours' counts and shares take in part of that weight.", "The d shell of La is wide enough to take in part of the neighbours' states, so its weight in the filled states and at the Fermi level can be too high.", "The f shell of La is empty in the free atom, so its count is mixed in from other states, and its weight in the filled states and at the Fermi level depends much on the projection."], "structure": {"cell": {"a": 16.834, "b": 4.169, "c": 10.07, "beta": 108.04}, "sites": [["La", "2a", 0, 0, 0], ["La", "4i", 0.1556, 0, 0.7032], ["Pd", "2d", 0, 0.5, 0.5], ["Pd", "4i", 0.0466, 0, 0.3364], ["Pd", "4i", 0.2218, 0, 0.3919], ["Pd", "4i", 0.325, 0, 0.0342], ["Pd", "4i", 0.3722, 0, 0.7955], ["As", "4i", 0.2005, 0, 0.1264], ["As", "4i", 0.3638, 0, 0.5474], ["As", "4i", 0.4651, 0, 0.2197]], "relaxed_in": "r²SCAN", "starting_structure": "a calculated one from the Alexandria database"}, "values": {"filled_shells": {"La 5d": {"electrons_per_atom": 2.1, "centre_eV": -2.94, "lower_mark_eV": null, "upper_mark_eV": -0.5}, "La 4f": {"electrons_per_atom": 0.2, "centre_eV": -2.04, "lower_mark_eV": -4.9, "upper_mark_eV": -0.3}, "Pd 4d": {"electrons_per_atom": 9.2, "centre_eV": -3.29, "lower_mark_eV": -5.2, "upper_mark_eV": -1.5}, "As 4s": {"electrons_per_atom": 1.6, "centre_eV": -11.71, "lower_mark_eV": -12.7, "upper_mark_eV": -6.3}, "As 4p": {"electrons_per_atom": 3.6, "centre_eV": -3.94, "lower_mark_eV": -6.1, "upper_mark_eV": -0.7}}, "states_at_the_fermi_level_per_eV_per_atom": 0.41, "mean_states_per_eV_per_atom_in_ranges_from_the_fermi_level": {"−1.5 to 0 eV": 0.54, "−0.3 to 0 eV": 0.47, "0 to 0.3 eV": 0.35, "0 to 1.5 eV": 0.38}, "shares_at_the_fermi_level_percent": {"Pd 4d": 39, "As 4p": 33, "La 5d": 18, "La 4f": 3, "As 4s": 2, "the rest": 6}, "states_at_the_fermi_level_per_eV_per_atom_of_its_element": {"La 5d": 0.44, "La 4f": 0.072, "Pd 4d": 0.32, "As 4s": 0.023, "As 4p": 0.41}}, "ground_state": {"method": "r²SCAN", "program": "our DFT code", "energy_above_hull_meV_per_atom": 0, "magnetic_order": "none"}, "notes_on_the_results": {"notes": ["Part of La 5d lies far down, among the s bands, which pull its lower mark down to −8.3 eV, so that isn't given as a value.", "Within 1.5 eV of the Fermi level the density of states, per eV and atom and averaged over about 0.1 eV, is highest (0.63) at −0.40 eV. Within 1.5 eV of the Fermi level it is lowest (0.27) at +0.55 eV."]}, "run_times": {"this_property": ["Our DFT code, r²SCAN single point with density of states (18 atoms, 324 k-points, 1,792-point k-mesh for the density of states): 2.1 min on 16 vCPUs (AMD EPYC)."]}}